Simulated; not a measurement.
{"formula": "NbVAl", "space_group": "Imma", "property": "magnetic ordering temperature, exchange couplings and magnons", "method": {"name": "r²SCAN linear response, with a classical Monte Carlo", "program": "The DFT code and UppASD 6.0.2"}, "notes": ["The spins are turned slightly, with all the electrons free to relax, and the energy is mapped on E = −Σ J e·e over pairs of unit vectors, so a positive J favours parallel spins.", "The model leaves out anisotropy, which can hold a collinear order against a small gain.", "The Curie–Weiss temperature is much rougher than an ordering temperature, and can have the wrong sign where couplings compete.", "A coupling's neighbours are the number of such pairs that an atom of its first site has, on average."], "caution": "Some of these results are doubtful; see the notes after them.", "structure": {"cell": {"a": 4.91, "b": 5.168, "c": 7.401}, "sites": [["Nb", "4e", 0, 0.25, 0.6307], ["V", "4c", 0.25, 0.25, 0.25], ["Al", "4a", 0, 0, 0]], "relaxed_in": "r²SCAN", "starting_structure": "a calculated one from the Alexandria database"}, "values": {"neel_temperature_K": null, "mean_field_temperature_K": null, "curie_weiss_temperature_K": -352, "model_keeps_the_order": false, "magnon_bandwidth_meV": null, "mean_spins_with_what_they_induce_μB": {"V": 0.73}, "chief_couplings": [{"pair": "V–V", "distance_Å": 2.46, "neighbours": 2, "spins": "opposed", "J_meV": -33.4}, {"pair": "V–V", "distance_Å": 4.51, "neighbours": 4, "spins": "parallel", "J_meV": -1.2}, {"pair": "V–V", "distance_Å": 4.91, "neighbours": 2, "spins": "parallel", "J_meV": 4.8}, {"pair": "V–V", "distance_Å": 5.14, "neighbours": 4, "spins": "opposed", "J_meV": -6.9}, {"pair": "V–V", "distance_Å": 5.14, "neighbours": 4, "spins": "opposed", "J_meV": -1.2}, {"pair": "V–V", "distance_Å": 5.72, "neighbours": 4, "spins": "opposed", "J_meV": 1.9}, {"pair": "V–V", "distance_Å": 6.67, "neighbours": 8, "spins": "parallel", "J_meV": -0.7}]}, "ground_state": {"method": "r²SCAN", "program": "dft", "energy_above_hull_meV_per_atom": 107, "magnetic_order": "antiferromagnetic"}, "notes_on_the_results": {"notes": ["The state that began with all its spins parallel has lost its moments, and lies 11 meV per spin above this order in r²SCAN, which is far less than parallel spins do in the model. So its spins don't follow the model, and none of these values can be relied on.", "In this calculation it is a metal.", "All of one atom's couplings add up to: V +95.5 meV. In such a sum each counts as positive where it favours this order. The model fades them out between 12 and 24 Å, and each sum is of the faded ones, though the chief couplings are given whole. In the model, parallel spins lie 93 meV per spin above this order, with the structure held.", "Cooled in UppASD, the model ends in a spiral or canted state, 1.3 meV per spin below this order. That gain is 2.6% of the cooled state's energy. In that state the V–V pairs at 5.14 Å that are opposed in this order have a mean cosine of −0.77, and the V–V pairs at 5.72 Å that are opposed in this order have a mean cosine of −0.17.", "In a classical Monte Carlo (UppASD) the cooled state orders at 200 K, against 378 K in mean field. Since that state isn't the collinear order that was calculated, neither of its temperatures is given as a value. Couplings from small turns may not hold so far from the calculated order, so they suggest only that turning some spins would lower it. Moments this small change their size as they turn, which the model leaves out, so the temperatures may be wrong by a factor of two or more.", "The response is on a k-mesh of 500 points, with a smearing of 0.1 eV.", "A metal's distant couplings converge slowly. In our test on 142 metals of up to 16 atoms, by the force theorem, a k-mesh 1.5 times as fine, with the couplings faded out by 36 Å, changed the mean-field temperature by a median 1%. It changed those stiffnesses and magnon speeds that we would give as values by a median 3%, and one in ten by over 14%, and it reversed the order's stability against small turns in 9 of the metals.", "The remaining notes are on the crystal's structure and ground state.", "Only some starts reach its moments, and DFT often gives such a metal moments that the real one lacks, so this one's may not be real."]}, "run_times": {"this_property": ["r²SCAN single point (12 atoms, 72 k-points, spin-polarised, light settings): 13 s on 4 vCPUs (AMD EPYC).", "r²SCAN single point with exchange couplings (12 atoms, 500 k-points, spin-polarised): 20 min on 8 vCPUs (Intel Xeon).", "UppASD, classical Heisenberg Monte Carlo temperature scan with the model's ground state (4 spins and 2,504 couplings per cell, supercells of some thousands of spins): 6.3 min on 4 vCPUs (AMD EPYC).", "Together these used 3.1 vCPU-hours."]}}